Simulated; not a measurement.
{"formula": "PbBiO2Br", "space_group": "Cmcm", "property": "refractive index and optical absorption", "method": {"name": "r²SCAN by independent particles, moved to HSE06's gap, without excitons, local fields, phonons or spin–orbit coupling", "program": "dft", "known_error": "In our tests on 54 crystals with direct gaps over 1.2 eV, it missed the refractive index measured below the gap by 3% on average, while Abbe numbers were about a quarter too high, and absorption near the edge was often only half the measured."}, "notes": ["If p, d or f levels of Pb and Bi form a band edge, spin–orbit coupling mixes them, which can shrink the spread between polarisations.", "The onsets share the error of HSE06's gap. In our tests on ten halides of Tl or Pb, HSE06 without spin–orbit coupling missed the measured gap by 0.3 eV on average, either way.", "In our tests on five halides of Tl or Pb, HSE06's gap with the coupling was 0.4 to 1.0 eV narrower than the measured one.", "The remaining notes are on the crystal's structure and ground state.", "With spin–orbit coupling a gap in r²SCAN is usually too narrow, so it needn't be nearer the real one than the gap without."], "caution": "Some of these results are doubtful; see the notes after them.", "structure": {"cell": {"a": 5.714, "b": 12.952, "c": 5.648}, "sites": [["Pb", "4c", 0, 0.1013, 0.25], ["Bi", "4c", 0, 0.4158, 0.25], ["O", "8e", 0.2646, 0, 0], ["Br", "4c", 0, 0.7545, 0.25]], "relaxed_in": "r²SCAN", "starting_structure": "a calculated one from the Open Quantum Materials Database"}, "values": {"refractive_index_at_long_wavelengths": 2.32, "electronic_permittivity": 5.4, "refractive_index_at_589_nm": 2.43, "refractive_index_at_589_nm_by_polarisation": {"along a": 2.46, "along b": 2.35, "along c": 2.47}, "birefringence_at_long_wavelengths": 0.114, "birefringence_at_589_nm": 0.126, "abbe_number": 17, "onset_of_direct_absorption_at_1_per_μm_eV": 3.34, "onset_above_band_gap_eV": 0.47, "onset_of_direct_absorption_at_10_per_μm_eV": 4.26, "direct_absorption_at_589_nm_per_μm": 0, "efficiency_of_an_ideal_solar_cell_0.5_μm_thick_by_direct_absorption_percent": 1.8}, "ground_state": {"method": "r²SCAN", "program": "dft", "energy_above_hull_meV_per_atom": 0, "magnetic_order": "none"}, "notes_on_the_results": {"notes": ["Every transition is moved up by 0.50 eV, which makes the least direct gap 3.15 eV, as in HSE06. The band gap in HSE06 is 2.87 eV, and without phonons nothing is absorbed between the two.", "The transition across r²SCAN's least direct gap, at Γ, is allowed: its Kane energy 2|p|²/m is 1.06 eV, as a mean over polarisations (0.00 along a, 3.2 along b and 0.00 along c).", "Some polarisation reaches 1 per μm at 3.18 eV, and at 3.99 eV all of them do, a spread of 0.82 eV. By axis, it is first reached at 3.98 eV along a, 3.18 eV along b and 3.99 eV along c.", "Up to 10 eV, the mean ε₂, smoothed by 0.1 eV, has a peak of 11 at 5.7 eV.", "Sunlight (AM1.5G) offers 2.6 mA/cm² above the band gap of 2.87 eV, of which a film 500 nm thick on a mirror, with no reflection at its front, absorbs 0.8 by direct transitions. With only the radiative loss of a perfect absorber with that gap, a film's efficiency would be 1.8%.", "Spin–orbit coupling, which is left out, narrows the least direct gap by 0.17 eV, and may move the onsets by as much.", "The remaining notes are on the crystal's structure and ground state.", "Without spin–orbit coupling, a wide gap in r²SCAN of an oxide of Bi is typically within about 10% of the measured edge of absorption."]}, "run_times": {"this_property": ["HSE06 single point with band energies (10 atoms, 48 k-points, bands at 6 k-points): 10 s on 16 vCPUs (AMD EPYC).", "r²SCAN single point with independent-particle optics (10 atoms, 96 k-points, 48-point k-mesh for the optics, 89 bands, k·p interpolation between the k-points): 46 s on 4 vCPUs (Intel Xeon).", "r²SCAN single point with independent-particle optics (10 atoms, 96 k-points, 1 k-point for the optics, 19 empty bands): 15 s on 4 vCPUs (Intel Xeon).", "Together these used 6.7 vCPU-minutes."]}}